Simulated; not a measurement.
{"formula": "AgGaS2", "space_group": "I-42d", "property": "the elastic constants, and the bulk, shear and Young's moduli", "method": {"name": "small strains, starting from the crystal as relaxed in r²SCAN+D4", "program": "our DFT code", "run_in": "r²SCAN+D4", "as_run": ["Our DFT code strained the relaxed crystal, in r²SCAN+D4."], "in_general": "The cell is strained slightly along each independent direction, its atoms are relaxed, and the elastic constants are read from the stresses, in the ground state's own method and magnetic order. The moduli are Hill's means for a dense polycrystal at 0 K. They say how a perfect crystal gives at first, and nothing of when it yields or breaks. Our DFT code, VASP or ABINIT gives the forces and stresses, and our own scripts fit the constants to them. Outside our DFT code they also relax the atoms, and they correct VASP's stress for its cutoff."}, "notes": ["Our DFT code strained the relaxed crystal, in r²SCAN+D4."], "values": {"bulk_modulus_in_GPa": 71, "shear_modulus_in_GPa": 19, "Young's_modulus_in_GPa": 53}, "structure": {"cell": {"a": 5.736, "c": 10.322}, "sites": [["Ag", "4a", 0, 0, 0], ["Ga", "4b", 0, 0, 0.5], ["S", "8d", 0.2886, 0.25, 0.125]], "relaxed_in": "r²SCAN+D4", "starting_structure": "a measured one from the Crystallography Open Database"}, "notes_on_the_results": {"notes": ["Elastic constants in GPa (atoms relaxed under strains of about 1%, x along a and y in the plane of a and b): C₁₁ = 93.0, C₁₂ = 63.5, C₁₃ = 62.4, C₃₃ = 80.7, C₄₄ = 21.7, C₆₆ = 33.0.", "A polycrystal, by Hill's mean: bulk modulus 71.2 GPa, shear modulus 19.2 GPa, Young's modulus 52.9 GPa, Poisson's ratio 0.38.", "A scan of these strained cells with the program dftd4 found no sharp step in D4."]}, "run_times": {"this_calculation": ["Our DFT code, r²SCAN+D4 relaxation in a fixed cell for the elastic constants, 2 runs (8 atoms, 5×5×5 k-mesh): 30 s (7 steps) and 81 s (6 steps) on 16 vCPUs (Intel Xeon).", "Our DFT code, r²SCAN+D4 relaxation in a fixed cell for the elastic constants, 3 runs (8 atoms, 5×5×5 k-mesh): from 33 s (2 steps) to 1.8 min (5 steps) on 4 vCPUs (Intel Xeon), summing to 3.5 min.", "dftd4, D4 dispersion coefficients under strain (8 atoms): 1 s on 4 vCPUs (Intel Xeon).", "Together these used 44 vCPU-minutes."]}}